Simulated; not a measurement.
{"formula": "InSb", "space_group": "F-43m", "property": "the electronic and static permittivities, Born charges and optical vibrations at Γ", "method": {"name": "the dielectric response, starting from the crystal as relaxed in HSE06", "program": "our DFT code", "run_in": "HSE06", "as_run": ["Our DFT code calculated the response to a field and the vibrations at Γ by perturbation theory in HSE06, for the relaxed crystal."], "by_quantity": ["birefringence: HSE06, of the electrons alone, at long wavelengths; in size", "refractive index: HSE06, of the electrons alone, at long wavelengths"], "in_general": "Perturbation theory gives the electronic permittivity and, except in most magnets, the Born charges. Where it can't take the ground state's functional, another stands in. Harmonic vibrations give the ions' part. Against measurements, r²SCAN's electronic permittivity was typically 5% off (HSE06's 2%), at worst 31% high or 66% low, and the top frequency 3%. Across 120 crystals, r²SCAN's static permittivity was typically 4% off below 20, and 21% above. Our DFT code gives the electrons' response and force constants. A repeat uses VASP. Our own scripts take slopes where runs give only forces or Berry phases, impose symmetry and sum rules, find the modes, and apply Gonze and Lee's formulas."}, "notes": ["Our DFT code calculated the response to a field and the vibrations at Γ by perturbation theory in HSE06, for the relaxed crystal."], "structure": {"cell": {"a": 6.547}, "sites": [["In", "4a", 0, 0, 0], ["Sb", "4c", 0.25, 0.25, 0.25]], "relaxed_in": "HSE06", "starting_structure": "a measured one from the Crystallography Open Database"}, "values": {"electronic_permittivity": 14.54, "static_permittivity": 16.6, "refractive_index": 3.813, "birefringence": 0, "lowest_optical_vibration_at_Γ_in_cm⁻¹": 177, "highest_vibration_at_Γ_without_the_longitudinal_shift_in_cm⁻¹": 177, "highest_vibration_at_Γ_with_the_longitudinal_shift_in_cm⁻¹": 189}, "notes_on_the_results": {"notes": ["Electronic permittivity ε∞, with the ions held: 14.54. Well below the gap and above the vibrations, the mean gives a refractive index of 3.813.", "Born charges in e, as means over directions: In +2.31, Sb −2.31.", "Static permittivity, with the ions free and the cell held: 16.6. The ions' part comes from the vibration at 177 cm⁻¹, whose kinetic energy is 51% In and 49% Sb.", "Optical vibrations at Γ, without the longitudinal shift, in cm⁻¹: 177* (×3). Those marked * are infrared-active. With the field that a long polar wave brings, the highest frequency in any direction is 189 cm⁻¹."]}, "run_times": {"this_calculation": ["Our DFT code, HSE06 DFPT Γ-point phonons with their ground state (2 atoms, 8×8×8 k-mesh): 47 s on 32 vCPUs (AMD EPYC).", "Our DFT code, HSE06 single point (2 atoms, 5×5×5 k-mesh): 15 s on 16 vCPUs (Intel Xeon).", "Our DFT code, HSE06 DFPT permittivity and Born charges with their ground state (2 atoms, 5×5×5 k-mesh, 8×8×8 non-uniform k-mesh for the field's response in a reduced basis, 3×3×3 k-mesh for the exact exchange in that response): 61 s on 16 vCPUs (Intel Xeon).", "Together these used 45 vCPU-minutes."]}}